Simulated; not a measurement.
{"formula": "CaAu4Zn", "space_group": "Cmcm", "property": "Mössbauer parameters", "of": {"nucleus": "197Au"}, "method": {"name": "r²SCAN", "program": "dft", "known_error": "Those of linear gold(I) were 11 to 38% too small, and those of square-planar gold(III) up to 1.9 mm/s off, most of all where the measured one is near zero."}, "notes": ["Spin–orbit coupling is left out, which can move the gradients at and beside Au. In our tests it moved some heavy elements' by next to nothing, and Bi's in Bi₂Se₃ by over half.", "Where the asymmetry is near 1, the signs and Vzz's axis say little.", "The line was fitted to shifts from −1.47 to +2.45 mm/s, so one outside that range may be further off."], "caution": "Some of these results are doubtful; see the notes after them.", "structure": {"cell": {"a": 4.179, "b": 16.586, "c": 6.694}, "sites": [["Ca", "4c", 0, 0.3888, 0.25], ["Au", "4a", 0, 0, 0], ["Au", "4c", 0, 0.57, 0.25], ["Au", "8f", 0, 0.1705, 0.0419], ["Zn", "4c", 0, 0.7321, 0.25]], "relaxed_in": "r²SCAN", "starting_structure": "a calculated one from the Alexandria database"}, "values": {"sites": {"Au1": {"isomer_shift_mm_per_s": null, "quadrupole_splitting_mm_per_s": 1.74, "Vzz_1e21_V_per_m2": 14.5, "asymmetry": 0.91, "Vzz_axis": "at 68° to its shortest bond (to Au)"}, "Au2": {"isomer_shift_mm_per_s": null, "quadrupole_splitting_mm_per_s": -0.72, "Vzz_1e21_V_per_m2": -6.42, "asymmetry": 0.63, "Vzz_axis": "along a"}, "Au3": {"isomer_shift_mm_per_s": null, "quadrupole_splitting_mm_per_s": 1.03, "Vzz_1e21_V_per_m2": 8.4, "asymmetry": 0.99}}}, "ground_state": {"method": "r²SCAN", "program": "dft", "energy_above_hull_meV_per_atom": 73, "magnetic_order": "none"}, "notes_on_the_results": {"notes": ["The parameters are for atoms at rest. Velocities are for the γ ray of 77.3 keV. The splitting has the sign of eQVzz, for the ground level's tabulated quadrupole moment Q of +547 mb (Stone, IAEA, INDC(NDS)-0833, 2021). A site's number counts its element's sites in the structure's order.", "At Au1 the isomer shift comes out as +1.91 mm/s.", "At Au2 the isomer shift comes out as +1.61 mm/s.", "At Au2, a coarser mesh of k-points changes the quadrupole splitting by 0.04 mm/s.", "At Au3 the isomer shift comes out as +3.81 mm/s.", "At Au3 the asymmetry is so near 1 that the quadrupole splitting and Vzz have no sign.", "By Löwdin's projections in the DFT code, Au1's d orbitals hold 9.75 electrons, and dxy + dx²−y² − (dxz + dyz)/2 − dz² is −0.01, with z along the axis of Vzz; Au2's d orbitals hold 9.76 electrons, and dxy + dx²−y² − (dxz + dyz)/2 − dz² is 0.00, with z along the axis of Vzz; Au3's d orbitals hold 9.76 electrons, and dxy + dx²−y² − (dxz + dyz)/2 − dz² is +0.01, with z along the axis of Vzz. These counts move charge from anions to cations, so they compare only between sites with like neighbours, and to about 0.03 electron. A positive imbalance makes Vzz more positive, but uneven p orbitals, which aren't counted, often outweigh it.", "The isomer shift is against a source in Pt, from the density at the nucleus by a straight line that is fitted to the measured shifts of 12 sites. It misses those by nearly a fifth of their range, so the shift isn't given as a value."]}, "run_times": {"this_property": ["r²SCAN single point with electric field gradients (12 atoms, 864 k-points): 2.3 min on 4 vCPUs (Intel Xeon).", "r²SCAN single point with electric field gradients on a coarser k-mesh as a check (12 atoms, 360 k-points): 31 s on 4 vCPUs (Intel Xeon).", "r²SCAN single point (12 atoms, 360 k-points): 81 s on 4 vCPUs (Intel Xeon).", "Together these used 17 vCPU-minutes."]}}